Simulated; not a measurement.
{"formula": "Bi4O3(BO3)2", "space_group": "P2_1/c", "property": "refractive index and optical absorption", "method": {"name": "r²SCAN by independent particles, moved to HSE06's gap, without excitons, local fields, phonons or spin–orbit coupling", "program": "dft", "known_error": "In our tests on 54 crystals with direct gaps over 1.2 eV, it missed the refractive index measured below the gap by 3% on average, while Abbe numbers were about a quarter too high, and absorption near the edge was often only half the measured."}, "notes": ["If p, d or f levels of Bi form a band edge, spin–orbit coupling mixes them, which can brighten a weak or forbidden transition, though not one that parity forbids, and can shrink the spread between polarisations.", "The onsets share the error of HSE06's gap. In our tests on 56 compounds of Tl, Pb or Bi, HSE06 without spin–orbit coupling missed the measured gap by 0.5 eV on average, and was usually too wide.", "The remaining notes are on the crystal's structure and ground state.", "With spin–orbit coupling a gap in r²SCAN is usually too narrow, so it needn't be nearer the real one than the gap without."], "caution": "Some of these results are doubtful; see the notes after them.", "structure": {"cell": {"a": 11.14, "b": 6.635, "c": 11.083, "beta": 90.89}, "sites": [["Bi", "4e", 0.0036, 0.0769, 0.1585], ["Bi", "4e", 0.1565, 0.5639, 0.0199], ["Bi", "4e", 0.3053, 0.0489, 0.9908], ["Bi", "4e", 0.492, 0.0167, 0.3467], ["B", "4e", 0.2518, 0.2346, 0.7661], ["B", "4e", 0.2754, 0.7423, 0.2453], ["O", "4e", -0.0003, 0.6036, 0.8946], ["O", "4e", 0.1165, 0.5996, 0.5041], ["O", "4e", 0.1595, 0.678, 0.2206], ["O", "4e", 0.1783, 0.2299, 0.8665], ["O", "4e", 0.2123, 0.1847, 0.1586], ["O", "4e", 0.3127, 0.7119, 0.8604], ["O", "4e", 0.3524, 0.7449, 0.6481], ["O", "4e", 0.3645, 0.1568, 0.7828], ["O", "4e", 0.421, 0.1547, 0.5135]], "relaxed_in": "r²SCAN", "starting_structure": "a measured one from the Crystallography Open Database"}, "values": {"refractive_index_at_long_wavelengths": 2.2, "electronic_permittivity": 4.84, "refractive_index_at_589_nm": 2.27, "refractive_index_at_589_nm_by_polarisation": {"along b": 2.25, "at 43° from c": 2.27, "at 44° from a": 2.29}, "birefringence_at_long_wavelengths": 0.035, "birefringence_at_589_nm": 0.039, "abbe_number": 24, "onset_of_direct_absorption_at_1_per_μm_eV": 4.27, "onset_above_band_gap_eV": 0.27, "onset_of_direct_absorption_at_10_per_μm_eV": 4.73, "direct_absorption_at_589_nm_per_μm": 0, "efficiency_of_an_ideal_solar_cell_0.5_μm_thick_by_direct_absorption_percent": 0.0}, "ground_state": {"method": "r²SCAN", "program": "dft", "energy_above_hull_meV_per_atom": 0, "magnetic_order": "none"}, "notes_on_the_results": {"notes": ["Every transition is moved up by 0.72 eV, which makes the least direct gap 4.00 eV, as in HSE06. That is also its band gap.", "The transition across r²SCAN's least direct gap, at Γ, is weak: its Kane energy 2|p|²/m is 0.06 eV, as a mean over polarisations. The first transition at that point whose mean Kane energy is 1 eV or more lies 0.29 eV higher.", "Some polarisation reaches 1 per μm at 4.25 eV, and at 4.35 eV all of them do, a spread of 0.10 eV. The first polarisation lies at 36° from c and the last at 43° from a, 82° apart.", "Up to 11 eV, the mean ε₂, smoothed, has a peak of 7.4 at 7.1 eV.", "Spin–orbit coupling, which is left out, narrows the least direct gap by 0.47 eV, and may move the onsets by as much.", "The remaining notes are on the crystal's structure and ground state.", "The ground state's band edges weren't searched for again with spin–orbit coupling, so its gap with that may be too wide.", "Without spin–orbit coupling, a wide gap in r²SCAN of an oxide of Bi is typically within about 10% of the measured edge of absorption."]}, "run_times": {"this_property": ["HSE06 single point with band energies (60 atoms, 12 k-points, bands at 6 k-points): 1.7 min on 32 vCPUs (AMD EPYC).", "r²SCAN single point with independent-particle optics, 2 runs (60 atoms, 24 k-points): 58 s (1 k-point for the optics, 93 empty bands) and 23 min (176 empty bands) on 16 vCPUs (AMD EPYC).", "Together these used 7.2 vCPU-hours."]}}